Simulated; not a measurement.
{"formula": "Ba3Sc4O9", "space_group": "R-3m", "property": "surface energy and band edges", "of": {"face": "(0 1 -1 2)", "terminations": ["BaO, with O at 0.57 Å beneath it as cut", "O, with Ba at 0.16 Å beneath it as cut"]}, "method": {"name": "r²SCAN on a slab, with HSE06 for the band edges that are marked so", "program": "dft", "known_error": "In our tests on ten faces, ionisation energies were on average 0.4 eV off in HSE06 and 0.8 in r²SCAN, and up to 1.1 and 1.7 too low (MgO), and seven faces' affinities 0.3 and 0.4 eV off on average, and up to 0.9 and 1.2; the surface energy is untested."}, "notes": ["The cut breaks 20.1 Ba–O (2.68 to 3.14 Å) and 6.0 Sc–O (2.06 to 2.07 Å) bonds per nm², for the two new faces together.", "The slab's two sides differ, so its energy and stress are their means, and any pair of numbers is in the order of the terminations.", "The slab is bare and stoichiometric. A learned potential (PET-OMat) chose its cut and starting positions, from which r²SCAN relaxed it, with its middle held. A reconstruction may have been missed.", "The remaining notes are on the crystal's structure and ground state.", "The gap in r²SCAN is typically 20 to 30% too narrow, by our tests."], "structure": {"cell": {"a": 5.789, "c": 23.816}, "sites": [["Ba", "3a", 0, 0, 0], ["Ba", "6c", 0, 0, 0.4211], ["Sc", "6c", 0, 0, 0.1577], ["Sc", "6c", 0, 0, 0.2821], ["O", "9e", 0.5, 0, 0], ["O", "18h", 0.1614, 0.8386, 0.7769]], "relaxed_in": "r²SCAN", "starting_structure": "a calculated one, made by putting other elements into a structure from the Materials Project or the Crystallography Open Database and relaxing it with the learned potential PET-OMat", "slab": {"atoms": 80, "thickness_A": 23.1, "surface_cell": {"a": 5.79, "b": 8.61, "gamma": 90.0}}}, "values": {"mean_surface_energy_J_per_m2": 0.94, "ionisation_energy_eV": [4.25, 4.46], "electron_affinity_eV": [0.28, 0.49], "ionisation_energy_hse06_eV": [4.9, 5.08], "electron_affinity_hse06_eV": [-0.05, 0.13], "mean_tensile_surface_stress_averaged_over_directions_N_per_m": 1.3, "outer_atoms_move_out_from_slab_middle_A": [{"O": 0.05, "Ba": -0.22}, {"O": -0.08}]}, "ground_state": {"method": "r²SCAN", "program": "dft", "energy_above_hull_meV_per_atom": 0, "magnetic_order": "none"}, "notes_on_the_results": {"notes": ["Another cut of this face gives 0.94 J/m²."]}, "run_times": {"this_property": ["The learned potential PET-OMat, first guess at the structure, which DFT may not use (16 atoms): 8 s on 4 vCPUs (AMD EPYC).", "The learned potential PET-OMat, screening and relaxations of candidate slabs, 4 runs: from 84 s (at most 128 atoms, 1 face) to 14 min (at most 128 atoms, 14 faces) on 16 vCPUs (AMD EPYC), summing to 22 min.", "r²SCAN single point, 13 runs (cell with vacuum): from 10 s (48 atoms, 16 k-points) to 2.6 min (160 atoms, 8 k-points) on 16 vCPUs (AMD EPYC), summing to 13 min.", "r²SCAN single point, 7 runs: from 9 s (16 atoms, 4×4×4 k-mesh) to 38 s (48 atoms, 6 k-points, cell with vacuum) on 4 vCPUs (AMD EPYC), summing to 2.4 min.", "r²SCAN relaxation in a fixed cell, 10 runs (cell with vacuum): from 12 s (32 atoms, 9 k-points, 7 steps) to 91 s (144 atoms, 3 k-points, 9 steps) on 16 vCPUs (AMD EPYC), summing to 8.3 min.", "r²SCAN single point with band energies, 5 runs (cell with vacuum): from 21 s (48 atoms, 16 k-points, bands at 12 k-points) to 4.5 min (160 atoms, 8 k-points, bands at 18 k-points) on 16 vCPUs (AMD EPYC), summing to 13 min.", "r²SCAN single point with band energies, 2 runs (16 atoms, bands at 1 k-point): 6 s (25 k-points) and 7 s (36 k-points) on 4 vCPUs (AMD EPYC).", "HSE06 single point with band energies (16 atoms, 25 k-points, bands at 4 k-points): 15 s on 16 vCPUs (AMD EPYC).", "HSE06 single point, 2 runs (cell with vacuum): 1.8 min (32 atoms, 9 k-points) and 11 min (48 atoms, 6 k-points) on 16 vCPUs (AMD EPYC).", "HSE06 single point, 3 runs (96 atoms, 3 k-points, cell with vacuum): 68 to 82 min each on 32 vCPUs (AMD EPYC), summing to 3.6 h.", "Together these used 135 vCPU-hours.", "These runs were for 5 cuts of its faces together."]}}